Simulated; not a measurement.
{"formula": "Ca3Pd2Au2Ge4", "space_group": "Immm", "property": "plasma frequency and Fermi velocity", "method": {"name": "r²SCAN", "program": "The DFT code and BoltzTraP2 26.3.1", "known_error": "In our tests on 28 metals, its plasma frequencies missed the measured ones by 13% in the median and were mostly too high, most of all in the magnets Fe and FeSn, at 1.7 and 2.6 times the measured."}, "notes": ["BoltzTraP2 interpolated the bands from 1056 irreducible k-points. The sums over the Fermi surface are at 300 K, without spin–orbit coupling. The plasma frequency is Drude's, unscreened. All electrons are taken to have one mean free path λ, which isn't calculated. Correlations that make electrons heavier are left out."], "structure": {"cell": {"a": 4.256, "b": 4.38, "c": 24.786}, "sites": [["Ca", "2a", 0, 0, 0], ["Ca", "4j", 0.5, 0, 0.3517], ["Pd", "4i", 0, 0, 0.2507], ["Au", "4j", 0.5, 0, 0.0977], ["Ge", "4i", 0, 0, 0.4512], ["Ge", "4j", 0.5, 0, 0.1991]], "relaxed_in": "r²SCAN", "starting_structure": "a calculated one from the Open Quantum Materials Database"}, "values": {"plasma_frequency_eV": 4.2, "rms_fermi_velocity_1e5_m_per_s": 5.35, "resistivity_times_mean_free_path_1e-16_ohm_m2": 15.9, "lowest_plasma_frequency_eV": 3.11, "highest_plasma_frequency_eV": 4.74, "resistivity_times_mean_free_path_along_best_axis_1e-16_ohm_m2": 12.7, "resistivity_times_mean_free_path_along_worst_axis_1e-16_ohm_m2": 27.1}, "ground_state": {"method": "r²SCAN", "program": "dft", "energy_above_hull_meV_per_atom": 31, "magnetic_order": "none"}, "notes_on_the_results": {"notes": ["The plasma frequency is 4.74 eV along a, 4.57 along b and 3.11 along c, with a root mean square of 4.20. On their own k-mesh, these sums have 0.50 states per eV and atom at the Fermi level.", "The resistivity times λ is 12.7 × 10⁻¹⁶ Ω m² along a, 13.6 along b and 27.1 along c, with a harmonic mean of 15.9."]}, "run_times": {"this_property": ["r²SCAN single point with band energies, 7 runs (11 atoms, 200 k-points): from 16 s (bands at 75 k-points) to 60 s (bands at 1,056 k-points) on 16 vCPUs, summing to 3.3 min.", "BoltzTraP2, band interpolation and Boltzmann transport, 4 runs (11 atoms, 8 bands): from 5 s (75 irreducible k-points) to 11 s (1,056 irreducible k-points) on 4 vCPUs (AMD EPYC), summing to 30 s.", "Together these used 55 vCPU-minutes."]}}